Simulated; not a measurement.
{"step": "SiClF2* → SiF2* + Cl*", "face": "δ-Ni₂Si(100)", "about": "Part of a network of reactions for the thermal atomic layer deposition of Ni2Si on itself. The slab was cut from the crystal at rev-vdW-DF2's lattice (a = 5.016, b = 3.715, c = 7.040 Å), and is 6.9 Å thick, with its lowest 44% of atoms held and Ni outermost. In rev-vdW-DF2 it had the lowest surface energy, by only 1 to 3%, of 57 endings of 9 low-index faces that aren't polar, each in its smallest cell, at chemical potentials midway between those of the film's equilibria with its two neighbouring solids. In rev-vdW-DF2's tests of this slab with Cl, CO and an adatom, a finer k-mesh than the energies' moved an energy of adsorption by up to 0.007 eV (0.5%), a wider cell (where the site was the same) by 0.009 eV (0.7%), and more held layers by 0.07 eV (5.0%), where the percentages are of those energies' mean size. The film is taken to be this form of the crystal, though it may grow in another, or be amorphous.", "method": "Plane-wave PAW DFT in our DFT code. rev-vdW-DF2 made the structures and vibrations, from starts that learned potentials proposed, and r²SCAN+rVV10, optB88-vdW and RPBE are single points on those structures. optB88-vdW is close kin to rev-vdW-DF2, so their agreement shows little, and RPBE has no dispersion, so it binds large fragments too weakly. A star marks what is adsorbed. Each fragment is alone in its cell on a clean face, where a film that grows is crowded and rough. Energies are electronic, with no zero-point energy unless they say so. The slab is Ni48Si24, with its lowest 32 atoms held, in a cell of 1.05 nm² by 22.5 Å, with a dipole correction. Its k-mesh is 2×2 shifted for structures and 3×3 for energies, which are extrapolated from a Gaussian smearing of 0.2 eV. Each energy had a search for lower electronic states. rev-vdW-DF2's also tested for a magnet, and the other methods have spin only where it found one. Wavenumbers are with the slab held still, so by the reduced mass the stretch of a bond to one of its atoms is too low, by up to about half where that atom is much the lighter. Reactants and products are each at their lowest found, and apart, from runs that aren't among those timed here. Atoms count as bonded within 1.22 times the sum of their covalent radii plus 0.1 Å, and hollows of different stacking aren't told apart.", "search": "The learned potential PET-MAD began 18 scans and 40 guesses with the bonds half made, and refined the lowest, which it also tried at 24 other places. Another learned potential climbed from 32 copies of the lowest tops. DFT tried 3 of the lowest paths, and a lower one may exist. Moves between sites and conformers are taken to be faster than the step. One calculator jumped between all these structures, which is the likely cause of any warning on its trajectory's energy.", "known_errors": ["Against 15 barriers of small molecules on Ru, Rh, Ir and NiAl, derived from measurements (three are those of functionals that match molecular beams, one of them RPBE), the mean absolute error was 0.41 eV (46% of the mean size) in rev-vdW-DF2, 0.50 (55%) in r²SCAN+rVV10, 0.35 (39%) in optB88-vdW and 0.16 (18%) in RPBE. On average rev-vdW-DF2 put the 7 from the gas 0.56 eV (77%) too low, the 5 splittings on the surface 0.29 eV (31%) too low and the 3 recombinations 0.28 eV (22%) too high. In rev-vdW-DF2, 29 differences between them of over 0.2 eV (0.87 on average) were 58% off, and 86% had the right sign. So rev-vdW-DF2 missed our pass mark (0.2 eV and 25%, with differences under 50% off and 85% right in sign). RPBE met it. Trends between faces are barely tested. No measured case had a halogen, a precursor or a large ligand, or was on Mo or a silicide.", "A random 162 steps were searched again on PET-MAD alone, about three times as hard and from another seed. In rev-vdW-DF2 its top was over 0.1 eV lower (about 14% of a typical barrier) in 24, and that much higher in 11. Only 10 of the lower ones were converged saddles that lead to the products, and those were at most 0.5 eV lower.", "As a test of the program alone, VASP made r²SCAN+rVV10 single points on the same structures for 1099 steps of smaller fragments without spin. Its barriers differed from our DFT code's by a mean 0.004 eV (0.6% of their mean size), and by at most 0.03."], "outcome": "The top is a saddle that was converged on DFT's forces, with a negative curvature along its mode. DFT relaxations from its two sides gave the structures before and after it. Those could stop at 0.05 eV/Å, so either may be a shelf and no true minimum.", "top_above_the_reactants_eV": {"rev-vdW-DF2": 0.43, "r²SCAN+rVV10": 0.44, "optB88-vdW": 0.48, "RPBE": 0.44, "range": "0.05 eV, 11% of their mean size (0.05 eV without RPBE)"}, "reaction_energy_eV": {"rev-vdW-DF2": 0.1, "r²SCAN+rVV10": 0.05, "optB88-vdW": 0.18, "RPBE": 0.2, "range": "0.15 eV, 113% of their mean size (0.13 eV without RPBE)", "signs": "agree"}, "rates": {"about": "By transition-state theory, at kT/h over the highest in free energy of the top and the two sides, with no tunnelling, diffusion or count of equivalent paths. Where two fragments meet, a constant is per site, and is to be multiplied by both coverages. The adsorbate's atoms vibrate harmonically on a rigid slab, with imaginary modes and those under 50 cm⁻¹ raised to that, which understates the entropy of what is loosely bound.", "°C": [200, 300, 400], "forward": {"rev-vdW-DF2_zero_point_change_to_the_top_eV": -0.02, "rev-vdW-DF2_prefactor_over_the_top_at_300_°C_per_s": "5.0e+12", "log10_rate_constant_per_s": {"rev-vdW-DF2": [8.3, 9.1, 9.6], "r²SCAN+rVV10": [8.1, 9.0, 9.5], "optB88-vdW": [7.8, 8.7, 9.3], "RPBE": [8.1, 9.0, 9.5], "range": [0.5, 0.4, 0.3], "range_without_RPBE": [0.5, 0.4, 0.3]}}, "backward": {"rev-vdW-DF2_zero_point_change_to_the_top_eV": 0.0, "rev-vdW-DF2_prefactor_over_the_top_at_300_°C_per_s": "3.4e+12", "log10_rate_constant_per_s": {"rev-vdW-DF2": [9.0, 9.6, 10.1], "r²SCAN+rVV10": [8.3, 9.1, 9.6], "optB88-vdW": [9.3, 9.9, 10.3], "RPBE": [10.0, 10.4, 10.7], "range": [1.7, 1.3, 1.1], "range_without_RPBE": [1.0, 0.8, 0.7]}}}, "in_rev-vdW-DF2": {"apart": {"SiClF2*": "Si to 1 Ni; Cl to 1 Ni", "Cl*": "Cl to 2 Ni", "SiF2*": "Si to 2 Ni and 1 Si"}, "along_the_path": {"before": {"eV_against_the_top_on_the_structures_mesh": -0.39, "parting_Si2–Cl4_Å": 2.18, "bonded": "Si to 2 Ni; Cl to 1 Ni"}, "top": {"eV_against_the_top_on_the_structures_mesh": 0.0, "parting_Si2–Cl4_Å": 2.93, "bonded": "Si to 2 Ni; Cl to 1 Ni"}, "after": {"eV_against_the_top_on_the_structures_mesh": -0.19, "parting_Si2–Cl4_Å": 3.59, "bonded": "Si to 2 Ni; Cl to 1 Ni and 1 Si"}}, "at_the_top": {"bonds_to_the_slab_Å": {"Si2–Ni(s)": [2.2, 2.28], "Cl4–Ni(s)": [2.2]}, "own_bonds_Å": {"F1–Si2": 1.6, "Si2–F3": 1.6}, "bader_charge_e": -0.18, "bader_charges_e": {"F1": -0.85, "Si2": 2.0, "F3": -0.85, "Cl4": -0.49}, "work_function_eV": {"clean": 4.95, "with_it": 5.64}, "d_band_centre_of_the_bonded_atoms_when_clean_eV": -1.48, "largest_move_of_a_slab_atom_Å": 0.21, "wavenumbers_cm-1": "91i 41 53 104 110 169 193 235 279 369 836 880", "structure_Å": "F1 0.00 0.00 2.56; Si2 -1.05 0.72 1.60; F3 -1.83 1.73 2.57; Cl4 -3.05 -1.38 2.00; Ni(s) -0.56 1.25 -0.48; Ni(s) -2.25 -0.54 0.13"}}, "run_times": ["a search for a fragment's poses with the learned potential PET-MAD (76 atoms): 456 s on 16 vCPUs (Intel Xeon).", "a search for a step's saddles with the learned potential PET-MAD (76 atoms): 1,193 s on 16 vCPUs (AMD EPYC).", "rev-vdW-DF2 search for a saddle and its ends in our DFT code, with the learned potential PET-MAD choosing the steps, 2 runs (76 atoms): 456 to 3,125 s each on 16 vCPUs (Intel Xeon).", "rev-vdW-DF2 relaxation of a slab in our DFT code (72 atoms): 23 s on 16 vCPUs (AMD EPYC).", "rev-vdW-DF2 single point on a slab in our DFT code, with a search for lower electronic states, 3 runs (72 to 76 atoms): 21 to 388 s each on 16 vCPUs (AMD EPYC).", "r²SCAN+rVV10 single point on a slab in our DFT code, with a search for lower electronic states, 2 runs (72 to 76 atoms): 89 to 166 s each on 16 vCPUs (AMD EPYC).", "optB88-vdW single point on a slab in our DFT code, with a search for lower electronic states, 2 runs (72 to 76 atoms): 32 to 56 s each on 16 vCPUs (AMD EPYC).", "RPBE single point on a slab in our DFT code, with a search for lower electronic states, 2 runs (72 to 76 atoms): 26 to 38 s each on 16 vCPUs (AMD EPYC, Intel Xeon).", "searches for saddles and their ends with a learned potential, and not DFT (76 atoms): 16 s on one shared H100.", "rev-vdW-DF2 force constants of an adsorbate by finite differences in our DFT code (76 atoms): 353 s on 16 vCPUs (AMD EPYC)."]}